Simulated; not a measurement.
{"property": "XPS core-level shifts at a defect", "host": "α-quartz SiO₂", "formula": "SiO2", "space_group": "P3_221", "defect": "Zr on a site of Si next to an interstitial Li", "symbol": "Zr_Si–Li_i(+1)", "charge": 1, "series": ["Core-level shifts of Zr in α-quartz SiO₂", "Core-level shifts of Li in α-quartz SiO₂", "Core-level shifts of the host's atoms around a guest on a site of Si next to an interstitial Li in α-quartz SiO₂"], "method": "Every value is calculated by DFT, and not measured, in the plane-wave PAW program VASP 6.6.1. The cell has 144 sites, on a lattice from r²SCAN in our DFT code, with one mean-value k-point, a cutoff of 410 eV and the PAW files Li_GW, O, Si_GW and Zr_sv. The start is the lowest state of this charge in an earlier search of many sites, shapes and spins, in r²SCAN and HSE06. Its relaxation is in the meta-GGA r²SCAN, as a closed shell. That state's bonds, charges and core levels are used to choose at most three atoms, within 5.5 Å of the defect. On that structure, r²SCAN, the screened hybrid HSE06 and the GGA PBEsol give each one's binding energy as the difference of two total energies (ΔSCF), without and with a whole core hole. Its electron leaves the cell, the valence electrons relax, and the atoms and the other core electrons are held. The hole has no spin, and there is no spin–orbit coupling. Such an energy holds a constant of the PAW file, so only its shift is given, from a reference in the same supercell. Our own code aligns each cell with the perfect one by its far atoms' core levels, and takes out the potential of a charged defect's images, as Kumagai and Oba's point charges (Phys. Rev. B 89, 195205) in the crystal's calculated static permittivity. Bader charges are from critic2, with the smooth valence density summed in the whole density's basins, so they can differ from all-electron ones. The warm-ups start from neutral atoms' density, which in a charged cell draws a harmless warning from VASP's mixer (BRMIX).", "definitions": "A positive shift is to a higher binding energy. It's that between two peaks of one sample, with one Fermi level, in the limit of few defects. A defect that moves the Fermi level also moves all the peaks together, which isn't counted. A charged defect's own potential is counted, with no screening by free carriers or by a nearby defect of the other sign. The initial-state part is from the Kohn–Sham core level in the ground state, and the screening part is the rest, which is negative where the electrons screen the hole better than at the reference. The final state is the one that an SCF with a closed shell reached, and there are no satellites, widths or intensities. Few atoms lie beside a dilute defect, so a shift doesn't show that its peak could be seen. A small v is a vacancy.", "lab_check": "This method missed its lab check, whose mark was a mean miss of 25%. On 36 shifts of a host's atom with one or two known bonds changed, r²SCAN's mean miss was 0.63 eV, or 56% of the measured shifts' mean size (59% in HSE06 and 52% in PBEsol). Of the 34 that were measured at 0.3 eV or more, it gave 33 the right sign and 1 almost no shift, but it gave the smaller shift of Si–H in silicon the wrong sign. All are lines of O, C, Si, Ge or As, so no metal's line was checked, and none was measured at a lone defect in a bulk crystal. They are of the same bond at a surface, at an interface or in a film, where its strain, screening and charge differ. Our shift was too large in 13 of the 14 where our defect was charged (mostly O–H), and too small in 15 of the 22 where it was neutral. On 6 shifts between two forms of a guest, mostly in heavily doped or implanted samples, r²SCAN's mean miss was 2.55 eV (89%), with every sign right. Most of that miss is from two shifts in SiO₂ between forms of opposite charge, which it made about 2.5 times too large.", "known_error": "In our tests in r²SCAN, a cell about twice as large moved 35 shifts at 16 charged defects by a mean 0.02 eV (1.5% of their mean size) and at most 0.08, and 12 shifts at 6 neutral ones by a mean 0.04 eV (6%) and at most 0.15, at a deep defect in silicon. A cutoff of 600 eV with harder PAW files for the light elements moved 20 shifts by a mean 0.01 eV (0.7%). Like atoms' core levels in the perfect cells differ by up to 0.04 eV, and mostly by under 0.01, so a shift of under 0.1 eV means little. Searching 61 defects again, with three times the random moves, found a lower state at 7 of their 183 stable charges (4%).", "lines": [{"line": "Zr 3d", "atom": "Zr1", "which": "the defect's own Zr", "neighbours_in_r²SCAN": "4 O at 1.91 to 1.99 Å", "Bader_charge_in_r²SCAN_e": 2.63, "against": "the line of Zr_Si(0) in the same crystal", "shift_eV": {"r²SCAN": 1.28, "HSE06": 1.31, "PBEsol": 1.25}, "agreement_between_methods": "The three methods agree on the sign. They span 0.06 eV, or 5% of their mean size.", "parts_in_r²SCAN_eV": {"initial_state": 1.32, "screening": -0.04}, "alignment_and_images_included_in_r²SCAN_eV": 0.73, "reference_sites_in_r²SCAN": [{"neighbours": "4 O at 1.93 to 1.94 Å", "Bader_charge_e": 2.63}]}, {"line": "Li 1s", "atom": "Li2", "which": "the defect's own Li", "neighbours_in_r²SCAN": "4 O at 1.97 to 1.99 Å and 1 Si at 2.59 Å", "Bader_charge_in_r²SCAN_e": 0.87, "against": "the line of Li_i(+1) in the same crystal", "shift_eV": {"r²SCAN": -0.29, "HSE06": -0.29, "PBEsol": -0.27}, "agreement_between_methods": "The three methods agree on the sign. They span 0.02 eV, or 7% of their mean size.", "parts_in_r²SCAN_eV": {"initial_state": -0.24, "screening": -0.05}, "alignment_and_images_included_in_r²SCAN_eV": 0.05, "reference_sites_in_r²SCAN": [{"neighbours": "4 O at 1.95 to 1.98 Å and 2 Si at 2.55 to 2.60 Å", "Bader_charge_e": 0.87}]}, {"line": "O 1s", "atom": "O5", "which": "the O whose bonds the defect changes most, or one of several such, which is on or near a site of its own, 2.0 Å from the nearest part of the defect", "neighbours_in_r²SCAN": "1 Si at 1.63 Å, 1 Li at 1.97 Å and 1 Zr at 1.99 Å", "Bader_charge_in_r²SCAN_e": -1.48, "against": "the line of O in the perfect crystal", "shift_eV": {"r²SCAN": 0.39, "HSE06": 0.43, "PBEsol": 0.42}, "agreement_between_methods": "The three methods agree on the sign. They span 0.04 eV, or 10% of their mean size.", "parts_in_r²SCAN_eV": {"initial_state": 0.99, "screening": -0.6}, "alignment_and_images_included_in_r²SCAN_eV": 0.8, "reference_sites_in_r²SCAN": [{"neighbours": "2 Si at 1.61 to 1.62 Å", "Bader_charge_e": -1.62}]}], "structure_in_r²SCAN": {"shape": "One Zr lies 0.39 Å from a 4-fold site of Si, with 4 O at 1.91 to 1.99 Å. One Li lies between the sites, with 4 O at 1.97 to 1.99 Å and 1 Si at 2.59 Å. Those two atoms are 2.85 Å apart.", "largest_force_eV_per_Å": 0.02, "triplet_above_the_closed_shell_at_this_structure_and_k_point_eV": 6.22, "nearest_and_most_shifted_atoms": {"columns": "atom, x, y and z (Å from the defect's middle), Bader charge (e), and initial-state shift (eV; Li 1s, O 1s, Si 2p and Zr 3d) from its own site in the perfect crystal, or for one of the defect's own atoms from its reference", "rows": ["Zr1 -1.426 -0.010 0.005 +2.63 +1.32", "Li2 1.426 0.010 -0.005 +0.87 -0.24", "O3 -2.433 1.402 0.813 -1.43 +0.57", "O4 -2.476 -1.389 -0.808 -1.43 +0.54", "O5 0.022 -0.691 1.186 -1.48 +0.99", "O6 2.963 -1.068 -0.629 -1.63 +1.39", "O7 -0.004 0.676 -1.199 -1.48 +0.99", "O8 2.963 1.089 0.642 -1.63 +1.41", "Si9 4.019 0.011 0.004 +3.22 +1.15", "Si10 0.461 2.075 -1.890 +3.22 +0.70", "Si11 0.475 -2.103 1.859 +3.22 +0.69", "O12 1.953 1.829 -2.440 -1.62 +0.77", "O13 1.974 -1.903 2.408 -1.62 +0.78", "Si14 2.900 -2.229 -1.797 +3.23 +0.96", "Si15 2.888 2.271 1.792 +3.23 +0.90", "Si16 -2.182 -2.496 -1.951 +3.22 +0.50", "O17 -2.965 -1.785 2.335 -1.62 +0.93", "O18 4.905 0.630 -1.175 -1.61 +0.94"]}, "references": {"Li_i(+1)": "One Li lies between the sites, with 4 O at 1.95 to 1.98 Å and 2 Si at 2.55 to 2.60 Å.", "Zr_Si(0)": "One Zr lies on a 4-fold site of Si, with 4 O at 1.93 to 1.94 Å."}, "primitive_cell_Å": ["4.9192 0.0000 0.0000", "-2.4596 4.2602 0.0000", "0.0000 0.0000 5.4160"], "supercell_matrix": [[-2, 1, 0], [-2, -3, 0], [2, 1, 2]], "nearest_image_Å": 13}, "run_times": ["r²SCAN relaxation in VASP, with core levels and a triplet's single point, 3 runs (144 to 145 atoms): 736 to 1,239 s each on 16 vCPUs (AMD EPYC, Intel Xeon).", "r²SCAN relaxation of the perfect cell in VASP, with core levels and Bader charges (144 atoms): 271 s on 16 vCPUs (Intel Xeon).", "r²SCAN single point in VASP, and its Bader charges in critic2, 4 runs (144 to 145 atoms): 189 to 225 s each on 16 vCPUs (AMD EPYC, Intel Xeon).", "r²SCAN single points without a core hole and with each, in VASP, from a semilocal warm-up, 4 runs (144 to 145 atoms): 248 to 933 s each on 16 vCPUs (AMD EPYC, Intel Xeon).", "HSE06 single point without a core hole, in VASP, from a semilocal warm-up, 4 runs (144 to 145 atoms): 529 to 883 s each on 16 vCPUs (AMD EPYC, Intel Xeon).", "HSE06 single point with a core hole, in VASP, from a semilocal warm-up, 6 runs (144 to 145 atoms): 802 to 1,044 s each on 16 vCPUs (AMD EPYC, Intel Xeon).", "PBEsol single points without a core hole and with each, in VASP, from a semilocal warm-up, 4 runs (144 to 145 atoms): 157 to 385 s each on 16 vCPUs (AMD EPYC).", "PBEsol single point without a core hole, in VASP, from a semilocal warm-up (144 atoms): 74 s on 16 vCPUs (Intel Xeon)."]}